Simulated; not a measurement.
{"formula": "Eu2GeS4", "space_group": "P2_1", "property": "band gap", "method": {"name": "HSE06, without phonons or spin–orbit coupling", "program": "our DFT code", "known_error": "In our tests on three rock-salt chalcogenides of divalent europium, HSE06's gap was 1 to 1.5 eV narrower than the measured one, and we have no test on its other compounds."}, "notes": ["With divalent europium this gap depends on the code: VASP's is usually about 0.3 eV narrower than our DFT code's.", "HSE06 with spin–orbit coupling isn't set up here for magnets.", "Coordinates of k are in the reciprocal axes of the conventional cell.", "The remaining notes are on the crystal's structure and ground state.", "r²SCAN can make the volume of a compound of divalent Eu 5% too small.", "r²SCAN puts europium's filled 4f states too high, so the real gap may be much wider than r²SCAN's.", "r²SCAN can choose the wrong magnetic order, or give one to a crystal that really has none."], "values": {"band_gap_eV": 2.03, "gap_type": "direct", "valence_top_at": "zone-boundary point k = (0.5, 0, 0)", "conduction_bottom_at": "zone-boundary point k = (0.5, 0, 0)", "least_direct_gap_eV": 2.03, "band_gap_with_spin_orbit_eV": null}, "structure": {"cell": {"a": 6.646, "b": 6.793, "c": 8.025, "beta": 107.98}, "sites": [["Eu", "2a", 0.2161, 0, 0.0519], ["Eu", "2a", 0.2605, 0.9899, 0.5655], ["Ge", "2a", 0.2344, 0.53, 0.8035], ["S", "2a", 0.011, 0.2647, 0.264], ["S", "2a", 0.0302, 0.2644, 0.7487], ["S", "2a", 0.4155, 0.5763, 0.0826], ["S", "2a", 0.4298, 0.5639, 0.6256]], "relaxed_in": "r²SCAN", "starting_structure": "a calculated one from the Materials Project"}, "ground_state": {"method": "r²SCAN", "program": "our DFT code", "energy_above_hull_meV_per_atom": 0, "band_gap_eV": 0.35, "magnetic_order": "ferromagnetic"}, "notes_on_the_results": {"notes": ["Both edges belong to the majority spin."]}, "run_times": {"this_property": ["Our DFT code, HSE06 single point with band energies (14 atoms, 24 k-points, bands at 7 k-points, spin-polarised): 1.7 min on 16 vCPUs (AMD EPYC)."]}}